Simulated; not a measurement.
{"formula": "Fe2As", "space_group": "P4/nmm", "property": "the elastic constants, and the bulk, shear and Young's moduli", "method": {"name": "small strains, starting from the crystal as relaxed in r²SCAN+D4", "program": "our DFT code", "run_in": "r²SCAN+D4", "as_run": ["Our DFT code strained the relaxed crystal, in r²SCAN+D4."], "in_general": "The cell is strained slightly along each independent direction, its atoms are relaxed, and the elastic constants are read from the stresses, in the ground state's own method and magnetic order. The moduli are Hill's means for a dense polycrystal at 0 K. They say how a perfect crystal gives at first, and nothing of when it yields or breaks. Our DFT code, VASP or ABINIT gives the forces and stresses, and our own scripts fit the constants to them. Outside our DFT code they also relax the atoms, and they correct VASP's stress for its cutoff."}, "notes": ["Our DFT code strained the relaxed crystal, in r²SCAN+D4."], "structure": {"origin_choice": 2, "cell": {"a": 3.811, "c": 5.704}, "sites": [["Fe", "2a", 0.75, 0.25, 0], ["Fe", "2c", 0.25, 0.25, 0.2809], ["As", "2c", 0.25, 0.25, 0.718]], "relaxed_in": "r²SCAN+D4", "starting_structure": "a measured one from the Crystallography Open Database"}, "values": {"bulk_modulus_in_GPa": 110, "shear_modulus_in_GPa": 33, "Young's_modulus_in_GPa": 89}, "notes_on_the_results": {"notes": ["Elastic constants in GPa (atoms relaxed under strains of about 2%, x along a and y in the plane of a and b): C₁₁ = 148, C₁₂ = 76.7, C₁₃ = 87.2, C₃₃ = 205, C₄₄ = 20.0, C₆₆ = 54.0.", "A polycrystal, by Hill's mean: bulk modulus 110 GPa, shear modulus 32.6 GPa, Young's modulus 89.1 GPa, Poisson's ratio 0.36.", "A scan of these strained cells with the program dftd4 found no sharp step in D4."]}, "run_times": {"this_calculation": ["Our DFT code, r²SCAN+D4 relaxation in a fixed cell for the elastic constants, 5 runs (12 atoms, 1,944 k-points, spin-polarised): from 2.4 min (4 steps) to 8.8 min (5 steps) on 16 vCPUs, summing to 23 min.", "dftd4, D4 dispersion coefficients under strain (12 atoms): 1 s on 4 vCPUs (AMD EPYC).", "Together these used 6.2 vCPU-hours."]}}